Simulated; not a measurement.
{"formula": "MnTiO3", "space_group": "R-3", "property": "magnetic ordering temperature, exchange couplings and magnons", "method": {"name": "r²SCAN linear response, with a classical Monte Carlo", "program": "The DFT code and UppASD 6.0.2"}, "notes": ["The spins are turned slightly, with all the electrons free to relax, and the energy is mapped on E = −Σ J e·e over pairs of unit vectors, so a positive J favours parallel spins.", "The magnons are from linear spin-wave theory without anisotropy.", "The response leaves out the U with which the crystal was relaxed.", "The Curie–Weiss temperature is much rougher than an ordering temperature, and can have the wrong sign where couplings compete.", "A coupling's neighbours are the number of such pairs that an atom of its first site has, on average.", "With the same couplings, quantum spins S would have mean-field and Curie–Weiss temperatures (S + 1)/S times as large as these classical ones.", "The remaining notes are on the crystal's structure and ground state.", "In our tests on oxides of divalent Mn or Ni, the gap in r²SCAN with a U was mostly too narrow, by up to 1.8 eV.", "r²SCAN+U can choose the wrong magnetic order, or give one to a crystal that really has none."], "values": {"neel_temperature_K": 73, "mean_field_temperature_K": 142, "curie_weiss_temperature_K": -190, "model_keeps_the_order": true, "magnon_bandwidth_meV": 14, "fastest_magnon_speed_km_per_s": 5.1, "slowest_magnon_speed_km_per_s": 2.3, "mean_spins_with_what_they_induce_μB": {"Mn": 4.97}, "chief_couplings": [{"pair": "Mn–Mn", "distance_Å": 3.06, "neighbours": 3, "spins": "opposed", "J_meV": -12.6}, {"pair": "Mn–Mn", "distance_Å": 4.03, "neighbours": 1, "spins": "opposed", "J_meV": 0.37}, {"pair": "Mn–Mn", "distance_Å": 5.14, "neighbours": 6, "spins": "parallel", "J_meV": -0.38}, {"pair": "Mn–Mn", "distance_Å": 5.61, "neighbours": 6, "spins": "parallel", "J_meV": -0.5}, {"pair": "Mn–Mn", "distance_Å": 6.25, "neighbours": 3, "spins": "opposed", "J_meV": -0.7}, {"pair": "Mn–Mn", "distance_Å": 6.53, "neighbours": 6, "spins": "opposed", "J_meV": -0.6}]}, "measured": ["The measured magnetic order is antiferromagnetic, with k = (0, 0, 0), at 10 K, by neutron diffraction, on a powder (Silverstein et al., arXiv:1602.02668, 2016).", "The measured Néel temperature is 64 K, by magnetic susceptibility and heat capacity (Silverstein et al., arXiv:1602.02668, 2016).", "The measured top of the magnon band is 10.7 meV, at 2 K, by inelastic neutron scattering (Hwang et al., Journal of the Physical Society of Japan, 2021).", "A real order can be non-collinear, or repeat over a longer distance than any of the few arrangements that are calculated.", "A measured magnon band includes the anisotropy, and may be that of a non-collinear order.", "Measured: Curie-Weiss temperature -210 K (I, magnetic susceptibility).", "Measured: Curie-Weiss temperature -219 K (I, magnetic susceptibility).", "Measured: Néel temperature 62.5 K.", "Measured: Néel temperature 65 K."], "structure": {"cell": {"a": 5.143, "c": 14.29}, "sites": [["Mn", "6c", 0, 0, 0.1408], ["Ti", "6c", 0, 0, 0.3525], ["O", "18f", 0.015, 0.3775, 0.9227]], "relaxed_in": "r²SCAN+U (U = 1.7 eV on Mn and 1.4 eV on Ti)", "starting_structure": "a measured one from the Crystallography Open Database"}, "ground_state": {"method": "r²SCAN+U", "program": "dft", "energy_above_hull_meV_per_atom": 0, "magnetic_order": "antiferromagnetic"}, "notes_on_the_results": {"notes": ["In this calculation it is an insulator.", "All of one atom's couplings add up to: Mn +36.8 meV. In such a sum each counts as positive where it favours this order. The model fades them out between 7 and 14 Å, and each sum is of the faded ones, though the chief couplings are given whole. In the model, parallel spins lie 43 meV per spin above this order, with the structure held.", "In the model this order is stable against every small turn, so no spiral, canting or other order lies lower.", "The response is on a k-mesh of 196 points, with a smearing of 0.05 eV.", "For Cr, Mn, Fe and Ni, r²SCAN's couplings are usually too strong (judging by Alaei et al., arXiv:2504.15764). Classical spins order too low, which partly hides that in the temperature."]}, "run_times": {"this_property": ["r²SCAN single point (10 atoms, 162 k-points, spin-polarised, light settings): 11 s on 4 vCPUs (AMD EPYC).", "r²SCAN single point with exchange couplings (10 atoms, 196 k-points, spin-polarised): 7.5 min on 16 vCPUs (Intel Xeon).", "UppASD, classical Heisenberg Monte Carlo temperature scan with the model's ground state and spin waves (2 spins and 209 couplings per cell, supercells of some thousands of spins): 2.0 min on 2 vCPUs (AMD EPYC).", "Together these used 2.1 vCPU-hours."]}}